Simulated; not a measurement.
{"formula": "C8H12FeK2N12", "space_group": "R-3", "property": "Mössbauer parameters", "of": {"nucleus": "57Fe"}, "method": {"name": "r²SCAN+rVV10", "program": "dft", "known_error": "In our tests its isomer shifts missed 37 measured ones by 0.07 mm/s on average, and its splittings were typically a quarter off, but far more in FeSi, FeP and FeSe and where d orbitals are nearly degenerate."}, "notes": ["The parameters are for atoms at rest. Velocities are for the γ ray of 14.41 keV. The splitting has the sign of eQVzz, for the excited level's tabulated quadrupole moment Q of +160 mb (Stone, IAEA, INDC(NDS)-0833, 2021).", "The isomer shift is against α-iron, at room temperature, from the density at the nucleus by a straight line that is fitted to the measured shifts of 37 sites.", "The remaining notes are on the crystal's structure and ground state.", "The gap in r²SCAN+rVV10 is typically 20 to 30% too narrow, by our tests."], "structure": {"cell": {"a": 8.243, "c": 20.991}, "sites": [["K", "6c", 0, 0, 0.1787], ["Fe", "3a", 0, 0, 0], ["C", "6c", 0, 0, 0.4119], ["C", "18f", 0.0711, 0.2125, 0.9484], ["N", "18f", 0.0083, 0.5616, 0.4183], ["N", "18f", 0.0316, 0.1749, 0.4127], ["H", "18f", 0.0501, 0.5492, 0.0782], ["H", "18f", 0.0741, 0.8, 0.5956]], "relaxed_in": "r²SCAN+rVV10", "starting_structure": "a calculated one from the Materials Cloud three-dimensional crystals database, as copied in the data set Massive Atomic Diversity"}, "values": {"sites": {"Fe": {"isomer_shift_mm_per_s": -0.16, "quadrupole_splitting_mm_per_s": -0.04, "Vzz_1e21_V_per_m2": -0.23, "asymmetry": 0, "Vzz_axis": "along c"}}}, "ground_state": {"method": "r²SCAN+rVV10", "program": "dft", "energy_above_hull_meV_per_atom": 56, "magnetic_order": "none"}, "notes_on_the_results": {"notes": ["By Löwdin's projections, Fe's d orbitals hold 6.84 electrons, and dxy + dx²−y² − (dxz + dyz)/2 − dz² is −0.01, with z along the axis of Vzz. These counts move charge from anions to cations, so they compare only between sites with like neighbours, and to about 0.03 electron. A positive imbalance makes Vzz more positive, but uneven p orbitals, which aren't counted, often outweigh it."]}, "run_times": {"this_property": ["r²SCAN+rVV10 single point with electric field gradients (35 atoms, 98 k-points): 9 s on 16 vCPUs (AMD EPYC).", "r²SCAN+rVV10 single point (35 atoms, 98 k-points): 17 s on 16 vCPUs (AMD EPYC).", "Together these used 6.9 vCPU-minutes."]}}